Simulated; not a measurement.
{"formula": "TiGe2O6", "space_group": "C2/c", "property": "point defect", "of": {"defect": "interstitial Ge"}, "method": {"name": "r²SCAN supercell at one k-point, searched from several starting structures in PBEsol, corrected for its size, and set against HSE06's band edges", "program": "VASP 6.6.1, with our DFT code for the band edges and the permittivity, and pydefect 0.10.1 for the correction", "known_error": "This sort of defect wasn't checked systematically, but donors' levels deeper than 0.1 eV were 0.4 eV from measured ones on average, and anion vacancies' 0.6 eV; formation energies were 0.5 eV off for Schottky and Frenkel pairs, nearly all in halides, and a like calculation of neutral oxygen vacancies was 0.8 eV off."}, "notes": ["Charges from +4 to 0 were calculated, in a supercell of 72 atoms whose images lie 10.0 Å apart. There, at one mean-value k-point, away from Γ, VASP relaxed 17 defect structures with PBEsol, and then, with r²SCAN, the best at each charge that the defect held. A relaxation stops, often at its first step in the second functional, once it is predicted to gain under 4 meV more in the first or 8 meV in the second, and that gain is counted. One that runs out of steps may have up to 50 meV left. The size correction (after Kumagai and Oba) uses a static permittivity of 9.3 to 13.0 by axis.", "Only its likeliest places were calculated, so a lower one may have been missed. Only the nearest neighbours are listed, so longer bonds may be left out.", "The remaining notes are on the crystal's structure and ground state.", "In a wide-gap oxide of Ti, V, Nb, Ta, Mo or W, the gap in r²SCAN is typically 0 to 15% below the measured edge of absorption, by our tests."], "caution": "Some of these results are doubtful; see the notes after them.", "structure": {"cell": {"a": 9.968, "b": 8.89, "c": 5.554, "beta": 109.84}, "sites": [["Ti", "4e", 0, 0.1019, 0.25], ["Ge", "8f", 0.2049, 0.4139, 0.2571], ["O", "8f", 0.1075, 0.0681, 0.6252], ["O", "8f", 0.1346, 0.4768, 0.9442], ["O", "8f", 0.1418, 0.23, 0.2448]], "relaxed_in": "r²SCAN", "starting_structure": "a calculated one from the Alexandria database"}, "values": {"stable_charges": null, "transition_levels": null, "formation_energy_with_fermi_level_at_valence_band_top_eV": null, "formation_energy_with_fermi_level_in_mid_gap_eV": null}, "ground_state": {"method": "r²SCAN", "program": "our DFT code", "energy_above_hull_meV_per_atom": 51, "magnetic_order": "none"}, "notes_on_the_results": {"notes": ["The band edges are HSE06's, by our DFT code, 5.1 eV apart. Aligned by the mean electrostatic potential, HSE06's valence-band top lies 0.80 eV below r²SCAN's, and its conduction-band bottom 0.53 eV above r²SCAN's, whose gap is 3.80 eV with the supercell's settings. Unless it is said below, a deep level stays put while those edges move, so its depth changes by that edge's shift.", "The defect's levels aren't settled, since at a charge of +4, +3, +2 and 0 the whole cell rearranged. Started from the same rearrangement, the perfect supercell gains nothing that matters in PBEsol, so the rearrangement is the defect's own, and reaches too far for this cell.", "The study goes on without counting those runs of the defect, so none of the numbers below is settled. That leaves no calculated state at a charge of +4, +3 and 0, though one there may be stable. It may lie far lower, so any formation energy below may be far too high, and any charge beyond those that were calculated is a guess. As the Fermi level rises through the gap, the defect's charge goes from +2 to +1, then 0. (+2/+1) lies 3.59 eV above the valence-band top and 1.54 eV below the conduction-band bottom: its electron traps itself on a single Ti (one with 6 O neighbours). That comes from the closed shell's own orbital, counted from the band edge, which avoids the self-interaction that spreads such a carrier. This level moves with that edge, so HSE06's shift is no part of its depth. (+1/0) isn't settled: at a charge of 0, a state that holds its electron may be missing. It isn't known whether the defect can turn negative.", "At a charge of +2, it has 4 O at 1.88 to 2.15 Å, and one Ge atom has moved 1.4 Å off its site. At a charge of +1 the defect has the trapped electron. 87% of its orbital is on one Ti. The Ti's 6 bonds to O, of 1.84 to 2.07 Å, change by between −0.04 and +0.24 Å. A bond breaks between one Ge and one O, which part from 2.15 to 2.65 Å.", "Formation energy, not settled: 1.63 eV with the Fermi level in mid-gap (−3.50 eV at the valence-band top and 4.99 eV or less at the conduction-band bottom), under the conditions of growth that favour the defect most, with a chemical potential, counted from the element at 0 K, of 0.00 eV for Ge, in equilibrium with elemental Ge. Under the conditions that favour it least, it costs 3.25 eV more. Where the energy is below zero, the defect would form until it had moved the Fermi level. These energies put the crystal 51 meV per atom above its competing phases of other formulas, so it is taken as level with them, which narrows the chemical potentials' range or fixes them.", "At a charge of +1 the defect can capture a hole from the valence-band top, which frees 3.59 eV. Its luminescence isn't settled, since its levels aren't, so these numbers are only for information. The atoms then move, by 4.5 amu^½ Å in mass-weighted distance, and give 0.77 eV to phonons, so the emission peaks at 2.82 eV. Of that relaxation, 0.31 eV is the correction for the cell's size, mostly for the ions' polarisation beyond it. The motion and its forces are only those within the cell. By the forces that set off that motion, the phonons' mean energy is 79 meV, and so the Huang–Rhys factor is 9.8. That makes the band 0.58 eV wide at half its height in the cold, and 0.61 eV at 300 K. The two states' parabolas cross 2.6 eV up, which is the classical barrier to capture without light. Any error in HSE06's gap passes into these energies.", "At a charge of +4, +3, +2 and 0 at least one starting structure didn't settle, or rearranged the whole cell, and is left out.", "These further numbers aren't settled. States at a charge of +4, +3, +2 and 0 aren't counted, since the whole cell rearranged. If they are counted, then by r²SCAN's own states, at +4, +3, +2, +1 and 0, without the trapped one, (+4/+2) lies 1.88 eV above the valence-band top, the metastable (+1/0) lies 2.43 eV below the conduction-band bottom, (+2/0) lies 0.19 eV below the conduction-band bottom and the uncounted state at a charge of +3 misses being stable by 2.51 eV. A carrier in a wide orbital is counted from its band edge there, and moves with it from r²SCAN to HSE06. The energy of so spread an electron depends on the cell. At its one k-point, the perfect crystal's lowest empty level lies 0.09 eV above the conduction-band bottom. The formation energy in mid-gap is then −1.05 eV, under the conditions of growth that favour the defect most."]}, "run_times": {"this_property": ["Our DFT code, r²SCAN single point (18 atoms, 36 k-points): 8 s on 4 vCPUs (AMD EPYC).", "Our DFT code, HSE06 single point with band energies (18 atoms, 30 k-points, bands at 3 k-points): 69 s on 16 vCPUs (AMD EPYC).", "Our DFT code, r²SCAN single point with band energies (18 atoms, 90 k-points, bands at 4 k-points): 14 s on 4 vCPUs (AMD EPYC).", "Our DFT code, r²SCAN DFPT Γ-point phonons, permittivity and Born charges with their ground state (18 atoms, 36 k-points, further k-points of its own for the field's response): 34 s on 16 vCPUs (AMD EPYC).", "pydefect, finite-size charge corrections, 25 runs: 2 to 4 s each on 4 vCPUs (AMD EPYC), summing to 60 s.", "Its runs, timed or not, include those on the perfect crystal, and any on an element, but not those behind its hull of competing phases."]}}